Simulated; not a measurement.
{"formula": "CeNiAl", "space_group": "P-62m", "property": "orbital make-up of the electronic states", "method": {"name": "r²SCAN, with Löwdin's projections of the states", "program": "our DFT code", "known_error": "In our tests on 61 crystals, our DFT code and VASP agreed within 0.05 eV on a centre and 1 point on a share nine times in ten, but another choice of orbitals often changes a share by 10 to 60% of itself, and typically moves a centre by 0.1 eV, or by 0.3 for an early metal's d and 0.7 for a metal's p."}, "notes": ["Our DFT code projects the states on free atoms' orbitals, made orthogonal by Löwdin's method, and our own script averages over energy, so counts and shares are approximate.", "A shell's centre is the mean energy of the middle 80% of its filled states, over all its element's atoms, and its marks are the means around their 10% and 90% points. Its count includes its share of the bonds, so a formally empty shell has one too.", "Energies are from the Fermi level, and states are counted down to −12 eV, or −17 for Ce 5d and Al 3p. A shell may have gaps between its marks, so its centre is a mean and needn't be a level. Weight in a distant band can pull a mark far out, and the centre too.", "Densities of states are of both spins, and are converged to about 5%, except beside narrow peaks and in dips. Those at the Fermi level are averaged over about 0.1 eV, so beside a steep edge they take in its tail.", "The rest of the states lies in shells that aren't named, such as most elements' outer s, or in no orbital, as between the atoms. Most metals' empty p shells aren't projected on, so their neighbours' counts and shares take in part of that weight.", "The d shell of Ce is wide enough to take in part of the neighbours' states, so its weight in the filled states and at the Fermi level can be too high.", "These states are calculated without spin–orbit coupling, which would split Ce 4f.", "The remaining notes are on the crystal's structure and ground state.", "r²SCAN leaves the 4f electron of trivalent Ce at the Fermi level, which can make an insulator a metal. A partly filled 4f shell has several states in r²SCAN, and a calculation can end in one that is up to 0.1 eV per atom above the lowest."], "caution": "The crystal's structure or ground state is in some doubt; see the notes after the results.", "values": {"filled_shells": {"Ce 5d": {"electrons_per_atom": 2.7, "centre_eV": -2.38, "lower_mark_eV": -4.9, "upper_mark_eV": -0.5}, "Ce 4f": {"electrons_per_atom": 1.0, "centre_eV": -0.85, "lower_mark_eV": -2.4, "upper_mark_eV": -0.1}, "Ni 3d": {"electrons_per_atom": 8.8, "centre_eV": -2.26, "lower_mark_eV": -3.0, "upper_mark_eV": -1.4}, "Al 3p": {"electrons_per_atom": 2.1, "centre_eV": -2.48, "lower_mark_eV": -5.6, "upper_mark_eV": -0.5}}, "states_at_the_fermi_level_per_eV_per_atom": 0.64, "mean_states_per_eV_per_atom_in_ranges_from_the_fermi_level": {"−1.5 to 0 eV": 0.8, "−0.3 to 0 eV": 0.66, "0 to 0.3 eV": 1.35, "0 to 1.5 eV": 3.35}, "shares_at_the_fermi_level_percent": {"Ce 4f": 57, "Ce 5d": 22, "Al 3p": 8, "Ni 3d": 7, "the rest": 6}, "states_at_the_fermi_level_per_eV_per_atom_of_its_element": {"Ce 5d": 0.42, "Ce 4f": 1.09, "Ni 3d": 0.13, "Al 3p": 0.15}}, "structure": {"cell": {"a": 6.88, "c": 4.01}, "sites": [["Ce", "3f", 0.4251, 0, 0], ["Ni", "1a", 0, 0, 0], ["Ni", "2d", "1/3", "2/3", 0.5], ["Al", "3g", 0.77, 0, 0.5]], "relaxed_in": "r²SCAN", "starting_structure": "a calculated one from the Materials Project"}, "ground_state": {"method": "r²SCAN", "program": "our DFT code", "energy_above_hull_meV_per_atom": 0, "magnetic_order": "none"}, "notes_on_the_results": {"notes": ["Within 1.5 eV of the Fermi level the density of states, per eV and atom and averaged over about 0.1 eV, is highest (9.08) at +0.60 eV. It stays above half of that from +0.28 to +0.78 eV. Within 1.5 eV of the Fermi level it is lowest (0.41) at the upper end of that range.", "The remaining notes are on the crystal's structure and ground state.", "Learned potentials relaxed some other structures of this formula and put them higher, and DFT didn't calculate them, so one may still be lower."]}, "run_times": {"this_property": ["Our DFT code, r²SCAN single point with density of states (9 atoms, 324 k-points, 1,936-point k-mesh for the density of states): 78 s on 4 vCPUs (AMD EPYC)."]}}